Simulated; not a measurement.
{"formula": "FeMoO4", "space_group": "P2/c", "property": "vacancy", "of": {"defect": "O vacancy", "charge": 0}, "method": {"name": "r²SCAN+U (U = 2.5 eV on Fe and 2.7 eV on Mo) supercell, relaxed in a fixed cell", "program": "dft", "known_error": ""}, "notes": ["Only the neutral defect was calculated, though in a crystal with a gap a charged one may cost less.", "An element's sites are numbered in the order in which the structure lists them.", "The remaining notes are on the crystal's structure and ground state.", "In our tests on oxides, the gap in r²SCAN with a U missed measured ones by 0.5 eV on average, and was about as often too wide as too narrow.", "r²SCAN+U can choose the wrong magnetic order, or give one to a crystal that really has none."], "caution": "Some of these results are doubtful; see the notes after them.", "structure": {"cell": {"a": 4.75, "b": 5.691, "c": 4.95, "beta": 90.4}, "sites": [["Fe", "2e", 0, 0.177, 0.25], ["Mo", "2f", 0.5, 0.6863, 0.25], ["O", "4g", 0.2452, 0.1237, 0.8952], ["O", "4g", 0.2871, 0.3909, 0.437]], "relaxed_in": "r²SCAN+U (U = 2.5 eV on Fe and 2.7 eV on Mo)", "starting_structure": "a calculated one from the Materials Cloud three-dimensional crystals database, as copied in the data set Massive Atomic Diversity"}, "values": {"formation_energy_with_its_atom_put_in_its_element_eV": null, "element_as": null, "change_of_net_moment_muB": null}, "ground_state": {"method": "r²SCAN+U", "program": "dft", "energy_above_hull_meV_per_atom": 10, "magnetic_order": "antiferromagnetic"}, "notes_on_the_results": {"notes": ["Those differ slightly, which adds to the error of any difference between the runs, and can by itself fail a check.", "Its energy isn't settled. It changes how the orbitals are filled over 5.0 Å away, so the supercell has left the crystal's state. In a supercell of 96 atoms that repeats every 11.1 Å, the calculation gave 3.69 eV for the vacancy on O2, against O₂'s fitted energy. The vacancy is set against the supercell relaxed without it, which lies 0.11 eV under the undistorted crystal. A lone vacancy's energy in this crystal may be very different, so nothing here counts as a value. A learned potential (PET-OMat) gave DFT its first guess."]}, "run_times": {"this_property": ["The learned potential PET-OMat, relaxations of a supercell with a vacancy (95 atoms, 2 defect positions): 1.8 min on 16 vCPUs (AMD EPYC).", "r²SCAN+U single point, with its SCF unconverged (95 atoms, 9 k-points, spin-polarised): 27 min on 16 vCPUs (AMD EPYC).", "r²SCAN+U single point (95 atoms, 9 k-points, spin-polarised): 31 min on 32 vCPUs (AMD EPYC).", "r²SCAN+U relaxation in a fixed cell, with its SCF unconverged, 2 runs (95 atoms, 9 k-points, spin-polarised): 22 to 23 min each on 16 vCPUs (AMD EPYC).", "r²SCAN+U relaxation in a fixed cell, 2 runs (95 atoms, 9 k-points, spin-polarised): 1.9 h (9 steps) and 2.1 h (11 steps) on 32 vCPUs (AMD EPYC).", "r²SCAN+U relaxation in a fixed cell, 6 runs (9 k-points, spin-polarised): from 4.9 min (96 atoms, 6 steps) to 14 min (95 atoms, 16 steps) on 16 vCPUs (AMD EPYC), summing to 62 min.", "r²SCAN+U single point (24 atoms, 36 k-points, spin-polarised): 21 s on 4 vCPUs (AMD EPYC).", "r²SCAN+U single point, 5 runs (spin-polarised): from 15 s (24 atoms, 64 k-points) to 9.6 min (95 atoms, 9 k-points) on 16 vCPUs (AMD EPYC), summing to 21 min.", "Together these used 186 vCPU-hours.", "Its runs, timed or not, include those on the perfect crystal, but not any shared ones behind its element's energy."]}}